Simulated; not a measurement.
{"step": "Ru(CH3)Cp(CO)2* + O* → Ru(CH3)(CO)2* + cyclo[CH(O)CHCHCHCH]*", "abbreviations": {"Cp": "cyclopentadienyl, C5H5"}, "face": "Ru(0001)", "about": "Part of a network of reactions for the thermal atomic layer deposition of Ru on itself. The slab was cut from the crystal at rev-vdW-DF2's lattice (a = 2.711, c = 4.276 Å), and is 6.4 Å thick, with its lowest 50% of atoms held. In rev-vdW-DF2's tests of this slab with Cl, CO and an adatom, a finer k-mesh than the energies' moved an energy of adsorption by up to 0.01 eV (0.5%), a wider cell (where the site was the same) by 0.01 eV (0.6%), and more held layers by 0.07 eV (3.3%), where the percentages are of those energies' mean size.", "method": "Plane-wave PAW DFT in our DFT code. rev-vdW-DF2 made the structures and vibrations, from starts that learned potentials proposed, and r²SCAN+rVV10, optB88-vdW and RPBE are single points on those structures. optB88-vdW is close kin to rev-vdW-DF2, so their agreement shows little, and RPBE has no dispersion, so it binds large fragments too weakly. A star marks what is adsorbed. Each fragment is alone in its cell on a clean face, where a film that grows is crowded and rough. Energies are electronic, with no zero-point energy unless they say so. The slab is Ru100, with its lowest 50 atoms held, in a cell of 1.59 nm² by 25 Å, with a dipole correction. Its k-mesh is 2×2 shifted for structures and 3×3 shifted for energies, which are extrapolated from a Gaussian smearing of 0.2 eV. Each energy had a search for lower electronic states. rev-vdW-DF2's also tested for a magnet, and the other methods have spin only where it found one. Wavenumbers are with the slab held still, so by the reduced mass the stretch of a bond to one of its atoms is too low, by up to about half where that atom is much the lighter. Reactants and products are each at their lowest found, and apart, from runs that aren't among those timed here. For a metal complex that any cycle doses, a whole silane, H2, O2, O3 and N2O, that is only among the forms in which it lands from the gas. Atoms count as bonded within 1.22 times the sum of their covalent radii plus 0.1 Å, and hollows of different stacking aren't told apart.", "search": "The learned potential PET-MAD began 32 scans, and refined the lowest. Another learned potential climbed from 32 copies of the lowest tops. DFT tried 1 of the lowest paths, and a lower one may exist. Moves between sites and conformers are taken to be faster than the step. One calculator jumped between all these structures, which is the likely cause of any warning on its trajectory's energy.", "known_errors": ["Against 15 barriers of small molecules on Ru, Rh, Ir and NiAl, derived from measurements (three are those of functionals that match molecular beams, one of them RPBE), the mean absolute error was 0.41 eV (46% of the mean size) in rev-vdW-DF2, 0.50 (55%) in r²SCAN+rVV10, 0.35 (39%) in optB88-vdW and 0.16 (18%) in RPBE. On average rev-vdW-DF2 put the 7 from the gas 0.56 eV (77%) too low, the 5 splittings on the surface 0.29 eV (31%) too low and the 3 recombinations 0.28 eV (22%) too high. In rev-vdW-DF2, 29 differences between them of over 0.2 eV (0.87 on average) were 58% off, and 86% had the right sign. So rev-vdW-DF2 missed our pass mark (0.2 eV and 25%, with differences under 50% off and 85% right in sign). RPBE met it. Trends between faces are barely tested. No measured case had a halogen, a precursor or a large ligand, or was on Mo or a silicide.", "In all 26 whole reactions that were checked against tabulated enthalpies (of metal halides, carbonyls and RuO₄), all four methods put the way from the gaseous precursor to the film too far uphill, by a mean 1.6 to 1.9 eV a molecule (47% to 57% of the mean size). Their spread doesn't show this error, and how it's shared among the steps is unknown.", "A random 162 steps were searched again on PET-MAD alone, about three times as hard and from another seed. In rev-vdW-DF2 its top was over 0.1 eV lower (about 14% of a typical barrier) in 24, and that much higher in 11. Only 10 of the lower ones were converged saddles that lead to the products, and those were at most 0.5 eV lower.", "As a test of the program alone, VASP made r²SCAN+rVV10 single points on the same structures for 1099 steps of smaller fragments without spin. Its barriers differed from our DFT code's by a mean 0.004 eV (0.6% of their mean size), and by at most 0.03."], "outcome": "On the lowest proposed path DFT couldn't converge this step's saddle, so the barrier is only an estimate, which may be too high or too low. The top is no stationary point: DFT relaxed it with its reacting coordinates held where PET-MAD's path was highest, and with springs on any other bond within the adsorbate that was about to part. ", "reaction_energy_eV": {"rev-vdW-DF2": 0.5, "r²SCAN+rVV10": 0.55, "optB88-vdW": 0.57, "RPBE": 0.57, "range": "0.07 eV, 13% of their mean size (0.07 eV without RPBE)", "signs": "agree"}, "in_rev-vdW-DF2": {"apart": {"Ru(CH3)Cp(CO)2*": "Ru to 3 Ru; C to 3 Ru (×2); O to 1 Ru (×2)", "O*": "O to 3 Ru", "Ru(CH3)(CO)2*": "Ru to 3 Ru; C to 2 Ru; O to 1 Ru; C to 3 Ru", "cyclo[CH(O)CHCHCHCH]*": "O to 1 Ru; C to 1 Ru (×3); C to 2 Ru"}, "at_the_top": {"bonds_to_the_slab_Å": {"Ru1–Ru(s)": [2.51, 2.71, 2.78], "C12–Ru(s)": [2.22], "C14–Ru(s)": [2.18, 2.49], "C16–Ru(s)": [2.15, 2.24], "O17–Ru(s)": [2.21], "C18–Ru(s)": [2.11, 2.26, 2.26], "O19–Ru(s)": [2.24], "O20–Ru(s)": [2.0]}, "own_bonds_Å": {"Ru1–C2": 2.07, "C6–C8": 1.51, "C8–C10": 1.35, "C10–C12": 1.48, "C6–C14": 1.54, "C12–C14": 1.45, "Ru1–C16": 1.93, "C16–O17": 1.24, "Ru1–C18": 2.0, "C18–O19": 1.25, "C6–O20": 1.41}, "bader_charge_e": -1.64, "bader_charges_e": {"Ru1": 0.54, "C2": -0.27, "C6": 0.53, "C8": -0.05, "C10": -0.05, "C12": -0.13, "C14": -0.21, "C16": 0.49, "O17": -1.07, "C18": 0.38, "O19": -1.07, "O20": -0.98}, "work_function_eV": {"clean": 5.29, "with_it": 4.83}, "d_band_centre_of_the_bonded_atoms_when_clean_eV": -1.46, "largest_move_of_a_slab_atom_Å": 0.21, "wavenumbers_cm-1": "95i 44 53 77 99 107 117 119 132 151 168 175 229 245 254 276 319 320 334 373 376 442 482 492 528 541 562 582 648 690 739 775 810 844 916 928 965 998 1014 1030 1080 1113 1172 1210 1224 1289 1310 1346 1389 1420 1474 1528 2642 2839 2883 2971 3006 3034 3080 3131"}}, "notes": ["Whatever has over nine atoms other than H is in a wider cell than the rest. Each energy is taken against its own cell's clean slab."], "doubts": ["Some of these results are doubtful; see the notes after them."], "notes_on_the_results": {"doubts": ["Ru(CH3)(CO)2* has a ligand that touches its Ru only by another atom than the usual C, which is 2.61 Å away."]}, "run_times": ["a search for a fragment's poses with the learned potential PET-MAD (119 atoms): 1,992 s on 16 vCPUs (Intel Xeon).", "a search for a step's saddles with the learned potential PET-MAD (120 atoms): 4,608 s on 16 vCPUs (Intel Xeon).", "rev-vdW-DF2 search for a saddle and its ends in our DFT code, with the learned potential PET-MAD choosing the steps (120 atoms): 4,953 s on 16 vCPUs (Intel Xeon).", "rev-vdW-DF2 relaxation of a slab in our DFT code (100 atoms): 82 s on 16 vCPUs (AMD EPYC).", "rev-vdW-DF2 single point on a slab in our DFT code, with a search for lower electronic states, 3 runs (100 to 120 atoms): 47 to 876 s each on 16 vCPUs (AMD EPYC).", "r²SCAN+rVV10 single point on a slab in our DFT code, with a search for lower electronic states, 2 runs (100 to 120 atoms): 266 to 1,054 s each on 16 vCPUs (AMD EPYC, Intel Xeon).", "optB88-vdW single point on a slab in our DFT code, with a search for lower electronic states, 2 runs (100 to 120 atoms): 78 to 495 s each on 16 vCPUs (AMD EPYC, Intel Xeon).", "RPBE single point on a slab in our DFT code, with a search for lower electronic states, 2 runs (100 to 120 atoms): 54 to 90 s each on 16 vCPUs (AMD EPYC).", "searches for saddles and their ends with a learned potential, and not DFT (120 atoms): 14 s on one shared H100.", "rev-vdW-DF2 force constants of an adsorbate by finite differences in our DFT code, 4 runs (120 atoms): 1,034 to 1,694 s each on 16 vCPUs (AMD EPYC)."]}